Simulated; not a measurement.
{"formula": "C16H18N2O3", "space_group": "P2_1", "property": "relaxed structure and formation energy", "method": {"name": "r²SCAN+rVV10", "program": "dft", "known_error": "On molecular and organic crystals with hydrogen in our tests, none with a Hubbard U, it put 14 formation energies 0.1 eV per atom below their measured enthalpies, and made volumes 5% too small, on average. Its competing phases and elements may have used any of our builds. Put on one zero, their energies agreed within 0.13 meV per atom in nine of ten, but about one magnetic run in fifty ended in another state."}, "notes": ["The hull is built from a list of measured and predicted phases of these elements, in the same method. Most of those were relaxed by a learned potential and then loosely by DFT, which in a few left the potential's cell as it was.", "The formation energy leaves out zero-point energy, which matters with so much hydrogen, and in our tests those of compounds rich in N–H bonds lay 0.06 to 0.19 eV per atom below their measured enthalpies.", "The cohesive energy is relative to free atoms, and not to free molecules.", "An organic compound can lie far above the hull and still keep, since its bonds change only over high barriers.", "The groups are judged by their atoms' distances, and leave out bonds to metals.", "A label such as C1 counts that element's sites, in the structure's order.", "The formation energy is relative to graphite, H₂ molecules, O₂ molecules and N₂ molecules.", "Our list of phases has no other structure of this formula, so none was compared.", "In a crystal of molecules, the gap in r²SCAN+rVV10 was typically 35 to 45% narrower than by G₀W₀ in our tests."], "values": {"formation_energy_eV_per_atom": -0.208, "energy_above_hull_meV_per_atom": 166, "cohesive_energy_eV_per_atom": 4.91, "band_gap_eV": 3.44, "gap_is_direct": true, "least_direct_gap_eV": 3.44, "density_g_per_cm3": 1.42, "volume_Å3_per_atom": 8.6, "magnetic_order": "none", "covalent_groups_of_non_metals_per_formula_unit": {"C16H18N2O3": 1}, "dimensions_of_bonding": 0, "is_polar": true, "nearest_neighbours_Å": {"H–O": 0.97, "H–N": 1.01, "C–H": 1.08, "C–O": 1.25, "C–C": 1.38}, "neighbours": {"C1": "3 H at 1.09 Å and 1 O at 1.42 Å", "C2, C5, C8, C9, C10, C12, C13, C15 and C16": "1 H at 1.08 to 1.09 Å and 2 C at 1.38 to 1.40 Å (C–C–C 120 to 121°)", "C3": "1 H at 1.10 Å, 1 O at 1.42 Å and 2 C at 1.51 and 1.53 Å", "C4": "1 O at 1.36 Å and 2 C at 1.39 Å", "C6": "2 H at 1.09 Å (108° apart), 1 N at 1.44 Å and 1 C at 1.53 Å (N–C–C 112°)", "C7": "3 C (2 at 1.39 and 1 at 1.51 Å)", "C11": "2 C at 1.39 and 1.40 Å and 1 N at 1.40 Å", "C14": "1 O at 1.25 Å and 2 N at 1.35 and 1.36 Å", "H1, H2, H3, H4, H5, H6, H8, H9, H10, H11, H12, H15, H16, H17 and H18": "1 C at 1.08 to 1.10 Å", "H7": "1 O at 0.97 Å, facing 1 O at 1.86 Å (O–H···O 170°)", "H13": "1 N at 1.01 Å, facing 1 O at 2.15 Å (N–H···O 146°)", "H14": "1 N at 1.02 Å, facing 1 O at 1.84 Å (N–H···O 163°)", "O1": "1 H at 0.97 Å and 1 C at 1.42 Å", "O2": "2 C at 1.36 and 1.42 Å (117° apart)", "O3": "1 C at 1.25 Å", "N1 and N2": "1 H at 1.01 to 1.02 Å and 2 C at 1.35 to 1.44 Å (C–N–C 124 to 127°)"}, "lowest_mixture_of_other_formulas": [{"formula": "C", "share_of_atoms": 0.372}, {"formula": "NH3·H2O", "space_group": "Pbca", "share_of_atoms": 0.359, "formation_energy_eV_per_atom": -0.675}, {"formula": "CH4", "space_group": "I-43m", "share_of_atoms": 0.192, "formation_energy_eV_per_atom": -0.258, "structure_is_from": "the Materials Project"}, {"formula": "H2O", "space_group": "R-3", "share_of_atoms": 0.077, "formation_energy_eV_per_atom": -1.067, "structure_is_from": "the Materials Project"}], "energy_above_that_mixture_meV_per_atom": 166}, "structure": {"cell": {"a": 6.704, "b": 8.709, "c": 11.521, "beta": 94.07}, "sites": [["C", "2a", 0.031, 0, 0.0409], ["C", "2a", 0.026, 0.2386, 0.7821], ["C", "2a", 0.0291, 0.7649, 0.6038], ["C", "2a", 0.0399, 0.6376, 0.1348], ["C", "2a", 0.1002, 0.7805, 0.3124], ["C", "2a", 0.1765, 0.2258, 0.3534], ["C", "2a", 0.19, 0.724, 0.6967], ["C", "2a", 0.2336, 0.8246, 0.7892], ["C", "2a", 0.2321, 0.5765, 0.1491], ["C", "2a", 0.2908, 0.5841, 0.6945], ["C", "2a", 0.2946, 0.7213, 0.3269], ["C", "2a", 0.3592, 0.6188, 0.2447], ["C", "2a", 0.3739, 0.7857, 0.8788], ["C", "2a", 0.4331, 0.1988, 0.5165], ["C", "2a", 0.4322, 0.5453, 0.7842], ["C", "2a", 0.4736, 0.6458, 0.8768], ["H", "2a", 0.0074, 0.3894, 0.9996], ["H", "2a", 0.0504, 0.6966, 0.5254], ["H", "2a", 0.0484, 0.8593, 0.3768], ["H", "2a", 0.0964, 0.5445, 0.9154], ["H", "2a", 0.1575, 0.9853, 0.1044], ["H", "2a", 0.1763, 0.2848, 0.7938], ["H", "2a", 0.1557, 0.9651, 0.571], ["H", "2a", 0.1566, 0.9338, 0.7897], ["H", "2a", 0.1889, 0.2796, 0.2685], ["H", "2a", 0.1903, 0.1018, 0.343], ["H", "2a", 0.2589, 0.5062, 0.6218], ["H", "2a", 0.2862, 0.4977, 0.086], ["H", "2a", 0.3822, 0.3926, 0.421], ["H", "2a", 0.3885, 0.884, 0.45], ["H", "2a", 0.4045, 0.8643, 0.9511], ["H", "2a", 0.4171, 0.117, 0.0528], ["H", "2a", 0.5104, 0.4363, 0.7817], ["H", "2a", 0.5093, 0.5725, 0.254], ["O", "2a", 0.0215, 0.9242, 0.5771], ["O", "2a", 0.0936, 0.1063, 0.9568], ["O", "2a", 0.3912, 0.0617, 0.5369], ["N", "2a", 0.3389, 0.282, 0.4306], ["N", "2a", 0.4185, 0.7763, 0.4212]], "relaxed_in": "r²SCAN+rVV10", "before_relaxation": {"source": "a measured one from the Crystallography Open Database", "space_group": "P2_1", "cell": {"a": 6.812, "b": 8.766, "c": 12.139, "beta": 97.01}, "sites": [["C", "2a", 0.0099, 0, 0.035], ["C", "2a", 0.0166, 0.228, 0.7859], ["C", "2a", 0.0288, 0.7666, 0.6086], ["C", "2a", 0.054, 0.6344, 0.137], ["C", "2a", 0.1022, 0.7691, 0.3095], ["C", "2a", 0.1694, 0.2272, 0.3572], ["C", "2a", 0.191, 0.727, 0.7016], ["C", "2a", 0.2384, 0.8173, 0.7929], ["C", "2a", 0.246, 0.5798, 0.1558], ["C", "2a", 0.2896, 0.5924, 0.6959], ["C", "2a", 0.2964, 0.7183, 0.3291], ["C", "2a", 0.369, 0.6232, 0.2513], ["C", "2a", 0.3849, 0.7752, 0.8783], ["C", "2a", 0.431, 0.1992, 0.5159], ["C", "2a", 0.4334, 0.5488, 0.7805], ["C", "2a", 0.4809, 0.6402, 0.8707], ["H", "2a", 0.0236, 0.4034, 0.9995], ["H", "2a", 0.0481, 0.7016, 0.5451], ["H", "2a", 0.0518, 0.8315, 0.3613], ["H", "2a", 0.1046, 0.5423, 0.9374], ["H", "2a", 0.1131, 0.986, 0.0954], ["H", "2a", 0.1459, 0.2638, 0.7983], ["H", "2a", 0.153, 0.9272, 0.571], ["H", "2a", 0.1715, 0.909, 0.7983], ["H", "2a", 0.1782, 0.2696, 0.2841], ["H", "2a", 0.1796, 0.1171, 0.3515], ["H", "2a", 0.2599, 0.5293, 0.6345], ["H", "2a", 0.2931, 0.5142, 0.1049], ["H", "2a", 0.376, 0.3692, 0.428], ["H", "2a", 0.392, 0.8572, 0.44], ["H", "2a", 0.4162, 0.8385, 0.9394], ["H", "2a", 0.4213, 0.1104, 0.0732], ["H", "2a", 0.4983, 0.4561, 0.7758], ["H", "2a", 0.499, 0.5887, 0.263], ["O", "2a", 0.0287, 0.9152, 0.5726], ["O", "2a", 0.0764, 0.1018, 0.9554], ["O", "2a", 0.3885, 0.0637, 0.5342], ["N", "2a", 0.3347, 0.2828, 0.4332], ["N", "2a", 0.4182, 0.7732, 0.4235]]}}, "measured": ["Measured at an unlisted temperature: a = 6.812 Å, b = 8.766 Å, c = 12.139 Å and β = 97.01° (Choi et al., Acta Crystallographica E, 2011; COD 2232068). The relaxed volume is 6.7% smaller. In the measured cell, the relaxed fractional coordinates put every atom but H within 0.16 Å of its measured place, and every H within 0.32 Å. A measured place of H is often rough, above all where it was found with X-rays, which hardly see H and put it too near the atom that it is bonded to."], "notes_on_the_results": {"notes": ["DFT reaches this structure both by itself and after a learned potential has taken the relaxation's first steps. No distortion of lower symmetry was looked for, except any that an order of spins or orbitals brings, so the crystal may be unstable against one.", "Its volume ends 7% smaller than in the measured structure from which it began. The calculation leaves out thermal and zero-point expansion.", "The strongest bonds, judged by their lengths, form separate C₁₆H₁₈O₃N₂ groups, and the shortest contact between those is H–O at 1.84 Å. Between atoms other than H it is O–O at 2.82 Å.", "No moments survive from a start with parallel spins.", "The band gap is direct, at the zone-boundary point k = (0, 0, 0.5). Here k is in the reciprocal axes of the conventional cell."]}, "run_times": {"relaxation_and_ground_state": ["The learned potential PET-MAD, first guess at the structure, which DFT may not use (78 atoms): 66 s on 4 vCPUs (AMD EPYC).", "r²SCAN+rVV10 single point, 2 runs (78 atoms, 18 k-points, spin-polarised): 24 to 27 s each on 16 vCPUs (AMD EPYC).", "r²SCAN+rVV10 relaxation, 5 runs (78 atoms): from 9 s (12 k-points, 2 steps) to 48 s (18 k-points, 13 steps) on 16 vCPUs (AMD EPYC), summing to 2.6 min.", "r²SCAN+rVV10 single point with band energies, 2 runs (78 atoms, 18 k-points): 31 s (bands at 32 k-points) and 52 s (bands at 69 k-points) on 16 vCPUs (AMD EPYC).", "Together these used 81 vCPU-minutes."]}}